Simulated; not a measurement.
{"formula": "Cs2P3", "space_group": "Fddd", "property": "Bader charges", "method": {"name": "r²SCAN+rVV10, with Bader's analysis of the density", "program": "our DFT code", "known_error": "In our tests on over 100 crystals, our DFT code's and VASP's mean charges of an element differed by 0.01 e in the median, and by about 0.3 e at most, in perchlorates, where our DFT code's match a calculation with all the electrons."}, "notes": ["A Bader charge is not an oxidation state: in a salt it's usually smaller, and in an alloy it also counts how the atoms share the space.", "Our own script averages the atoms' charges, and gives any maximum of the density on a bond between two like atoms of a non-metal or metalloid to those atoms.", "The remaining notes are on the crystal's structure and ground state.", "The gap in r²SCAN+rVV10 is typically 20 to 30% too narrow, by our tests."], "structure": {"origin_choice": 2, "cell": {"a": 8.71, "b": 16.038, "c": 20.124}, "sites": [["Cs", "16g", 0.125, 0.125, 0.253], ["Cs", "16g", 0.125, 0.125, 0.4829], ["P", "16f", 0.125, 0.4917, 0.125], ["P", "32h", 0.0898, 0.3079, 0.8767]], "relaxed_in": "r²SCAN+rVV10", "starting_structure": "a calculated one from the Open Quantum Materials Database"}, "values": {"mean_charges_e": {"Cs": 0.75, "P": -0.5}, "mean_basin_volumes_Å3": {"Cs": 39.7, "P": 30.9}}, "ground_state": {"method": "r²SCAN+rVV10", "program": "our DFT code", "energy_above_hull_meV_per_atom": 0, "magnetic_order": "none"}, "run_times": {"this_property": ["Our DFT code, r²SCAN+rVV10 single point with Bader charges (20 atoms, 75 k-points): 31 s on 16 vCPUs (Intel Xeon)."]}}